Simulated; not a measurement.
{"fragment": "Ru", "formula": "Ru", "covered_by": "P*, 6 in the cell, or 5.9 a nm²", "face": "Ru(0001)", "about": "Part of a network of reactions for the thermal atomic layer deposition of Ru on itself. The slab was cut from the crystal at rev-vdW-DF2's lattice (a = 2.711, c = 4.276 Å), and is 6.4 Å thick, with its lowest 50% of atoms held. In rev-vdW-DF2's tests of this slab with Cl, CO and an adatom, a finer k-mesh than the energies' moved an energy of adsorption by up to 0.01 eV (0.5%), a wider cell (where the site was the same) by 0.01 eV (0.6%), and more held layers by 0.07 eV (3.3%), where the percentages are of those energies' mean size.", "method": "Plane-wave PAW DFT in our DFT code. rev-vdW-DF2 made the structures and vibrations, from starts that learned potentials proposed, and r²SCAN+rVV10, optB88-vdW and RPBE are single points on those structures. optB88-vdW is close kin to rev-vdW-DF2, so their agreement shows little. RPBE has no dispersion, so it binds large fragments too weakly, to the slab and to each other. A star marks what is adsorbed. Energies are electronic, with no zero-point energy unless they say so. PET-MAD ran with D3 dispersion. The slab is Ru64, with its lowest 32 atoms held, in a cell of 1.02 nm² by 22.5 Å, with a dipole correction. Its k-mesh is 2×2 shifted for structures and 3×3 shifted for energies, which are extrapolated from a Gaussian smearing of 0.2 eV. Each energy had a search for lower electronic states. rev-vdW-DF2's also tested for a magnet, and the other methods have spin only where it found one. In a bond or a structure the slab's atoms are marked (s) and the layer's (l), and z is from the slab's highest atom under the layer alone. Atoms count as bonded within 1.22 times the sum of their covalent radii plus 0.1 Å, and hollows of different stacking aren't told apart. Wavenumbers are with the slab held still, so by the reduced mass the stretch of a bond to one of its atoms is too low, by up to about half where that atom is much the lighter. The layer is held still too, so the stretch of a heavy atom's bond to one of its light atoms can be several times too low. The layer serves as the surface. Its atoms stay near their places in the lowest arrangement found in which all touch the slab, and none of the slab's moves by over about 1.8 Å. Each energy is taken against that layer alone. Whatever the equation names is added to the whole layer. Whether such a layer would form, or last at a process's temperature, isn't tested here.", "the_layer_alone_in_rev-vdW-DF2": {"copies_by_their_bonds": {"P to 3 Ru": 6}}, "known_errors": ["Against 9 binding energies of H, O and small molecules on Ru, Rh and Ir, derived from measurements, the mean absolute error was 0.33 eV (29% of the mean size) in rev-vdW-DF2, 0.49 (43%) in r²SCAN+rVV10, 0.33 (29%) in optB88-vdW and 0.29 (25%) in RPBE. In rev-vdW-DF2, all of them were too strong. RPBE's error is mostly that of NH₃ and two alkanes, which it binds too weakly or not at all. In rev-vdW-DF2, 7 differences between them of over 0.2 eV (0.61 on average) were 25% off, and 100% had the right sign. So rev-vdW-DF2 missed our pass mark (0.2 eV and 25%, with differences under 50% off and 85% right in sign). Trends between faces are barely tested. No measured case had a halogen, a precursor or a large ligand, or was on Mo or a compound.", "That check is of clean faces. Among spectators only two values were checked, water's binding among O on Ru and CO's barrier to burning among O on Rh (with 0.44 of a layer, against the measured 0.5), and the mean absolute error was 0.18 eV (20% of the mean size) in rev-vdW-DF2, 0.33 (37%) in r²SCAN+rVV10, 0.18 (21%) in optB88-vdW and 0.27 (30%) in RPBE. These are too few for a pass.", "A lower arrangement may exist. A fragment that is no step's reactant has seldom had such a start.", "Of 161 random states and tops on covered faces, a search twice as long from another seed found one lower by over 0.1 eV for 29 (18%), by 1.12 eV at most, and only a higher one for 25. It found one for 1 of the 2 that had none.", "In 14 random cases with no spin in the narrower cells, VASP's r²SCAN+rVV10 gave the saddles' heights over their two ends within 0.008 eV of this program's on average (1.0% of their mean size), and 0.04 eV at worst."], "search": "The learned potential PET-MAD relaxed 32 starts. Another learned potential relaxed the lowest again, with more starts. DFT relaxed 5 of the proposed structures.", "reaction": "Ru(solid) → Ru*", "its_energy_eV": {"covered": {"rev-vdW-DF2": 0.4, "r²SCAN+rVV10": 0.3, "optB88-vdW": 0.41, "RPBE": 0.24, "range": "0.17 eV, 50% of their mean size (0.11 eV without RPBE)", "signs": "agree"}, "clean": {"rev-vdW-DF2": 1.34, "r²SCAN+rVV10": 1.37, "optB88-vdW": 1.26, "RPBE": 1.24}}, "rise_from_the_clean_face_eV": {"rev-vdW-DF2": -0.94, "r²SCAN+rVV10": -1.07, "optB88-vdW": -0.85, "RPBE": -1.0, "range": "0.22 eV, 23% of their mean size (0.22 eV without RPBE)", "signs": "agree"}, "in_rev-vdW-DF2": {"bonded": "Ru to 3 P and 3 Ru", "bonded_on_the_clean_face": "Ru to 3 Ru", "bonds_to_the_slab_Å": {"Ru1–P(l)": [2.25, 2.31, 2.43], "Ru1–Ru(s)": [2.59, 2.66, 2.84]}, "bader_charge_e": 0.11, "work_function_eV": {"the_layer_alone": 5.46, "with_it": 5.21}, "wavenumbers_cm-1": "159 179 193", "structure_Å": "Ru1 0.00 0.00 2.04; Ru(s) -1.09 -1.05 -0.14; Ru(s) 0.14 1.29 -0.20; Ru(s) 1.56 -1.03 -0.10; P(l) 1.42 1.92 1.61; P(l) 0.63 -2.14 1.74; P(l) -2.28 -0.03 1.65"}, "notes_on_the_results": {"doubts": ["Ru* moves an atom of the slab or the layer by 0.88 Å, so it doesn't simply lie on the face as that was cut."]}, "run_times": ["a search for a fragment's layers with the learned potential PET-MAD (82 atoms): 974 s on 16 vCPUs (AMD EPYC).", "anneals by molecular dynamics, and relaxations with a learned potential, and not DFT (70 atoms): 87 s on one shared H100.", "relaxations with a learned potential, and not DFT, 2 runs (70 to 71 atoms): 1 to 3 s each on one shared H100.", "rev-vdW-DF2 relaxation of a slab in our DFT code, 10 runs (70 to 71 atoms): 26 to 321 s each on 16 vCPUs (AMD EPYC, Intel Xeon).", "rev-vdW-DF2 single point on a slab in our DFT code, with a search for lower electronic states, 3 runs (70 to 71 atoms): 22 to 258 s each on 16 vCPUs (AMD EPYC).", "a search for a fragment's poses with the learned potential PET-MAD (71 atoms): 100 s on 16 vCPUs (Intel Xeon).", "r²SCAN+rVV10 single point on a slab in our DFT code, with a search for lower electronic states, 2 runs (70 to 71 atoms): 103 to 230 s each on 16 vCPUs (AMD EPYC, Intel Xeon).", "optB88-vdW single point on a slab in our DFT code, with a search for lower electronic states, 2 runs (70 to 71 atoms): 33 to 39 s each on 16 vCPUs (AMD EPYC).", "RPBE single point on a slab in our DFT code, with a search for lower electronic states, 2 runs (70 to 71 atoms): 26 to 112 s each on 16 vCPUs (AMD EPYC, Intel Xeon).", "rev-vdW-DF2 force constants of an adsorbate by finite differences in our DFT code (71 atoms): 80 s on 16 vCPUs (AMD EPYC)."]}